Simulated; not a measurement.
{"formula": "MgF2", "space_group": "P4_2/mnm", "property": "lattice thermal conductivity", "of": {"temperature_K": 300}, "method": {"name": "the phonons' Boltzmann equation with three-phonon, four-phonon and isotope scattering, and wave-like tunnelling between branches, on forces from r²SCAN", "program": "The DFT code, phono3py 4.13 and FourPhonon 1.3, with our own scripts for the force constants", "known_error": "In our test of r²SCAN near 300 K on 44 crystals that are bonded in three dimensions, it lay typically 13% above single crystals' measured values and 50% above polycrystals', and one in ten was off by a factor of 2."}, "notes": ["The conductivity is a mean over directions, for the perfect lattice as it is at 0 K, whether or not that survives to this temperature.", "The force constants were fitted to the forces in 108 randomly displaced supercells, with Born charges found by perturbation theory with r²SCAN.", "The strongest bonds set the cubic forces' share, which says little of a loosely held atom.", "The carriers' medians are weighted by the heat that each mode carries, and that of the free path needn't be the product of the other two. These medians follow whichever modes still carry the heat, so more scattering can raise them.", "Branches are counted from the lowest at each wavevector.", "The phonons' mesh has 2,057 wavevectors, and a listed mode's share of the heat is that of all its equivalent wavevectors together. The modes nearest Γ also stand for the longer waves that the mesh misses, so their shares, and those of the lowest frequencies, depend on the mesh.", "Tunnelling between branches is in the conductivity, and is left out of the shares of the heat and of the medians. Tunnelling isn't calculated again for any figure in grains, with one isotope or without four-phonon scattering.", "The grains' walls are taken to scatter every phonon.", "Wavevectors q are in the reciprocal axes of the conventional cell.", "The remaining notes are on the crystal's structure and ground state.", "The gap of a halide in r²SCAN is typically 25 to 35% too narrow, by our tests."], "values": {"conductivity_W_per_m_K": 22, "conductivity_by_axis_W_per_m_K": {"a": 19, "b": 19, "c": 30}, "isotopically_pure_conductivity_W_per_m_K": 23, "conductivity_in_100_nm_grains_W_per_m_K": 17, "lattice_thermal_diffusivity_mm2_per_s": 7.2, "isochoric_heat_capacity_MJ_per_m3_K": 3.08, "heat_carriers": {"median_free_path_nm": 16, "median_speed_km_per_s": 3.9, "median_lifetime_ps": 4.2, "percent_of_heat_capacity_that_carries_half_the_heat": 6.5}, "frequency_below_which_heat_is_carried_cm-1": {"50%": 154, "90%": 320}, "percent_of_heat_by_frequency_cm-1": {"0 to 50": 9, "50 to 100": 18, "100 to 150": 20, "150 to 200": 17, "200 to 250": 14, "250 to 300": 10, "300 to 350": 5, "350 to 400": 4, "over 400": 3}, "percent_of_heat_by_branch": {"1": 24, "2": 16, "3": 12, "4": 13, "5": 7, "6": 5, "7 to 18": 24}, "modes_that_carry_the_most_heat": [{"branch": 3, "at": "q = (1/11, 0, 1/17)", "equivalent_wavevectors": 8, "frequency_cm-1": 68, "speed_km_per_s": 7.5, "lifetime_ps": 18, "percent_of_heat": 1.8}, {"branch": 3, "at": "q = (1/11, 0, 0)", "equivalent_wavevectors": 4, "frequency_cm-1": 44, "speed_km_per_s": 6.6, "lifetime_ps": 32, "percent_of_heat": 1.5}, {"branch": 1, "at": "q = (1/11, 0, 0)", "equivalent_wavevectors": 4, "frequency_cm-1": 28, "speed_km_per_s": 4.2, "lifetime_ps": 79, "percent_of_heat": 1.4}, {"branch": 1, "at": "q = (1/11, 0, 1/17)", "equivalent_wavevectors": 8, "frequency_cm-1": 37, "speed_km_per_s": 4.0, "lifetime_ps": 38, "percent_of_heat": 1.1}, {"branch": 3, "at": "q = (0, 0, 1/17)", "equivalent_wavevectors": 2, "frequency_cm-1": 51, "speed_km_per_s": 7.9, "lifetime_ps": 33, "percent_of_heat": 1.1}, {"branch": 1, "at": "q = (1/11, 1/11, 0)", "equivalent_wavevectors": 4, "frequency_cm-1": 25, "speed_km_per_s": 2.8, "lifetime_ps": 140, "percent_of_heat": 1.0}, {"branch": 1, "at": "q = (2/11, 1/11, 0)", "equivalent_wavevectors": 8, "frequency_cm-1": 53, "speed_km_per_s": 5.8, "lifetime_ps": 20, "percent_of_heat": 0.9}, {"branch": 1, "at": "q = (2/11, 1/11, 1/17)", "equivalent_wavevectors": 16, "frequency_cm-1": 57, "speed_km_per_s": 4.5, "lifetime_ps": 17, "percent_of_heat": 0.9}], "heat_capacity_weighted_anharmonic_linewidth_percent_of_frequency": 1.2, "cubic_forces_at_classical_thermal_displacements_percent_of_harmonic": 17, "four_phonon_percent_of_heat_carrying_phonons_scattering": 8, "tunnelling_percent_of_conductivity": 2}, "measured": ["Measured: thermal conductivity 0.151 W/(cm K) (293 K).", "Measured: thermal conductivity 21 W/(m K) (single crystal, in the basal plane).", "Measured: thermal conductivity 0.21 W/(cm K), or 21 W/(m K) (single crystal, along c, at 273 or 293 K).", "Measured: thermal conductivity 14.6 W/(m K) (329 K).", "Measured: thermal conductivity 0.21 W/(cm K) (single crystal, along c, at 273 or 293 K).", "Measured: thermal conductivity 14.65 W/(m K) (polycrystal, 329 K, hot-pressed).", "Measured: thermal conductivity 30 W/(m K) (single crystal, along c)."], "structure": {"cell": {"a": 4.622, "c": 3.047}, "sites": [["Mg", "2a", 0, 0, 0], ["F", "4f", 0.3029, 0.3029, 0]], "relaxed_in": "r²SCAN", "starting_structure": "a measured one from the Crystallography Open Database"}, "ground_state": {"method": "r²SCAN", "program": "dft", "energy_above_hull_meV_per_atom": 0, "magnetic_order": "none"}, "notes_on_the_results": {"notes": ["The conductivity would be 10% higher without four-phonon scattering, and 2% lower in the relaxation-time approximation.", "Our own correction for the longest sound waves, which phono3py's mesh samples poorly, gives 5% of the conductivity.", "A separate calculation of its harmonic spectrum, by frozen waves, found no imaginary mode at its own wavevectors."]}, "run_times": {"this_property": ["Drawing of randomly displaced supercells: 2 s on 4 vCPUs (AMD EPYC).", "r²SCAN single point, 112 runs: from 5 s (18 atoms, 12 k-points) to 48 s (30 atoms, 3×3×3 k-mesh) on 4 vCPUs, summing to 24 min.", "r²SCAN DFPT permittivity and Born charges with their ground state (6 atoms, 128 k-points): 12 s on 4 vCPUs (Intel Xeon).", "phono3py and FourPhonon, phonon Boltzmann transport with three-phonon scattering and randomly sampled four-phonon processes, after a fit of force constants to given forces (6 atoms, 2,057 three-phonon q-points): 3.1 min on 16 vCPUs (AMD EPYC).", "Together these used 2.5 vCPU-hours."]}}